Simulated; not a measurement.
{"formula": "LaSn5", "space_group": "Immm", "property": "electric field gradients and quadrupole couplings", "method": {"name": "r²SCAN", "program": "dft", "known_error": "In our tests on 74 crystals, 83 quadrupole couplings of various elements lay typically 10% from the measured ones, and within 25% four times in five, though small ones can be far off."}, "notes": ["The gradients are for atoms at rest. Vzz is the tensor's principal value of largest size. A coupling is the size of eQVzz/h, for the isotope's tabulated quadrupole moment Q (Stone, IAEA, INDC(NDS)-0833, 2021). A site's number counts its element's sites in the structure's order.", "Spin–orbit coupling is left out, which can move the gradients at and beside Sn. In our tests it moved some heavy elements' by next to nothing, and Bi's in Bi₂Se₃ by over half.", "The remaining notes are on the crystal's structure and ground state.", "r²SCAN puts grey tin, the reference for Sn, about 0.1 eV per atom too far below white tin, the metal (against the real difference in Mehl et al., arXiv:2010.07168). So a metal's formation energy can be about 0.1 eV too high for each Sn atom, as our fit to measured intermetallics also finds, with a wide scatter. That changes its energy above the hull only where elemental Sn is a competing phase."], "caution": "Some of these results are doubtful; see the notes after them.", "values": {"sites": {"La": {"Vzz_1e21_V_per_m2": 5.93, "asymmetry": 0.66, "Vzz_axis": "along c", "isotope": "139La", "quadrupole_coupling_size_MHz": 29.6, "highest_NQR_line_MHz": 6.05}, "Sn1": {"Vzz_1e21_V_per_m2": -23.9, "asymmetry": 0.2}, "Sn2": {"Vzz_1e21_V_per_m2": 9.72, "asymmetry": 0.78}}}, "structure": {"cell": {"a": 4.495, "b": 6.883, "c": 11.014}, "sites": [["La", "2a", 0, 0, 0], ["Sn", "2d", 0.5, 0, 0.5], ["Sn", "8l", 0, 0.2149, 0.3358]], "relaxed_in": "r²SCAN", "starting_structure": "a calculated one, made by putting other elements into a structure from the Materials Project or the Crystallography Open Database and relaxing it with the learned potential PET-OMat"}, "ground_state": {"method": "r²SCAN", "program": "dft", "energy_above_hull_meV_per_atom": 36, "magnetic_order": "none"}, "notes_on_the_results": {"notes": ["At Sn1 and Sn2, a coarser mesh of k-points may change the gradient by up to a quarter, or by 0.04 × 10²¹ V/m² where it is small."]}, "run_times": {"this_property": ["r²SCAN single point with electric field gradients (6 atoms, 2,304 k-points): 15 s on 16 vCPUs (AMD EPYC).", "r²SCAN single point with electric field gradients (6 atoms, 1,080 k-points): 24 s on 4 vCPUs (AMD EPYC).", "Together these used 5.6 vCPU-minutes."]}}